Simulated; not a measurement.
{"reaction": "SnF(OH)3 → SnF(OH)2 + OH", "what": "Loss of OH from fluorotrihydroxotin as a radical, in the gas", "ligands": {"OH": "hydroxo"}, "about": "Each species is calculated as one uncharged molecule in vacuum, in its lowest form found, whatever its form in a real solid, liquid or vapour. Molecules are chosen to fill series, and some have never been made.", "series": ["Loss of OH from MF(OH)3 as a radical, in the gas", "Loss of X from SnFX3 as a radical, in the gas", "Loss of OH from Sn(OH)3Z as a radical, in the gas", "Loss of OH from Sn(OH)ₙF₄₋ₙ as a radical, in the gas"], "method": {"program": "The DFT code, in Gaussian basis sets, with all electrons and scalar relativity (X2C).", "structures": "Shapes, conformers and spins were searched with the learned potential OrbMol-v2. The lowest few of each spin were then relaxed in PBE0-D3(BJ), which also gave the harmonic vibrations. That used x2c-TZVPPall on C and H, and the energies' basis on other atoms.", "energies": "Single points on those structures, each with a search for lower electronic states, in x2c-TZVPPall (quadruple zeta from K on) with added diffuse functions, and with no counterpoise correction. Open shells are unrestricted, and so is a singlet where that lowers it. Each species has the spin that is lowest in ωB97M-V, which is the main method. ωB97M(2) is a double hybrid.", "CCSD(T)": "On restricted Hartree–Fock orbitals, in x2c-TZVPPall, plus MP2's change on going to x2c-QZVPPall with added diffuse functions. Hf to Hg instead have cc-pwCVTZ-PP and cc-pwCVQZ-PP, with core potentials. The valence is correlated, with any shells just under it, and the rest is frozen. It isn't extrapolated to a complete basis.", "thermal_terms": "An ideal gas at 1 bar, of rigid rotors with PBE0-D3(BJ)'s unscaled harmonic vibrations. The entropy of modes under about 100 cm⁻¹ is damped by Grimme's formula. Only one conformer counts, so entropies and free energies of floppy molecules are rough. All the methods share these terms, and the spin–orbit shift.", "charges_and_bond_orders": "Intrinsic charges and spin populations come from the DFT code's own form of intrinsic atomic orbitals, and bond orders are Wiberg–Mayer indices in similar orbitals.", "spin_orbit_coupling": "Its shift is that of self-consistent two-component PBE0, in a triple-zeta basis with spin–orbit core potentials on heavy atoms. A light degenerate radical has its first-order lowering instead, and a free F, Cl or Br atom has its hydride's shift plus that lowering (an atom's from the DFT code's built-in PBE atom)."}, "check_against_measurements": "This reaction counts as unchecked, as the check had too few cases like it. On 36 measured main-group bond enthalpies (nearly all to H, halogens or alkyls, and none of them to Ga or In), ωB97M-V is off by a mean of 10 kJ/mol (3.1%), and passes the marks that were set beforehand.", "check_of_the_search": "Of 139 random reactions that were searched again, with 2.5 times the effort and other random starts, 0 of 263 species and 2 of 32 saddles came out over 4 kJ/mol lower. The largest fall in a barrier was 41 kJ/mol (13%). The reaction enthalpies moved by a mean of 0.1 kJ/mol (0.04%). That leaves out 1 whose repeat hadn't ended.", "products_less_reactants": {"enthalpy_at_298_K_kJ_per_mol": {"ωB97M-V": 362.7, "PBE0-D3(BJ)": 349.0, "r²SCAN-D4": 345.4, "ωB97M(2)": 371.3, "CCSD(T)": 372.6}, "agreement": "The 5 values agree on its sign. They span 27 kJ/mol, or 7% of ωB97M-V's.", "its_parts_kJ_per_mol": {"ωB97M-V electronic energy": 374.0, "spin–orbit shift": -1.0, "PBE0-D3(BJ) zero-point energy": -14.4, "heating to 298 K": 4.0}, "PBE0-D3(BJ)_entropy_at_298_K_J_per_mol_K": 145, "ωB97M-V_Gibbs_energy_at_1_bar_kJ_per_mol": {"298 K": 319, "500 K": 289, "700 K": 260}, "D3(BJ)_dispersion's_part_of_PBE0's_value_kJ_per_mol": 3.3}, "the_broken_bond_in_PBE0-D3(BJ)": {"ligand": "OH", "distances_Å": {"Sn–O": 1.937}, "bond_order": 0.77, "relaxed_force_constant_N_per_m": 356, "ligand's_intrinsic_charge_e": -0.46, "ligand's_Bader_charge_e": -0.61, "electronic_energy_to_part_the_unrelaxed_fragments_kJ_per_mol": 370, "their_relaxation_afterwards_kJ_per_mol": {"the rest": -11, "the ligand": 0}}, "ceilings_on_the_rate": {"method": "A rough ceiling, as no path was searched: the equilibrium constant, times the rate at which the two products would rejoin if every collision of hard spheres 5 Å across did so, and at most kT/h. A barrier to rejoining, a change of spin or the need to line up makes the real rate lower, perhaps by powers of ten. It's the forward rate alone, in the high-pressure limit, so a small molecule at a reactor's pressure can be far slower, and a surface far faster. The rates aren't checked against measurements, and an error of 10 kJ/mol changes one 8-fold at 300 °C. The methods share their entropies, whose error can be tenfold too, and isn't in the spread.", "200 °C": {"log10_of_the_rate_per_s": {"ωB97M-V": -22.4, "PBE0-D3(BJ)": -20.9, "r²SCAN-D4": -20.5, "ωB97M(2)": -23.4, "CCSD(T)": -23.5}, "spread_across_methods_in_powers_of_ten": 3.0, "in_ωB97M-V": {"set_by": "the products' parting", "ΔH_kJ_per_mol": 362, "log10_of_the_prefactor_of_exp(−ΔH/RT)_per_s": 17.6}}, "300 °C": {"log10_of_the_rate_per_s": {"ωB97M-V": -15.5, "PBE0-D3(BJ)": -14.2, "r²SCAN-D4": -13.9, "ωB97M(2)": -16.2, "CCSD(T)": -16.4}, "spread_across_methods_in_powers_of_ten": 2.5, "in_ωB97M-V": {"set_by": "the products' parting", "ΔH_kJ_per_mol": 362, "log10_of_the_prefactor_of_exp(−ΔH/RT)_per_s": 17.5}}, "400 °C": {"log10_of_the_rate_per_s": {"ωB97M-V": -10.6, "PBE0-D3(BJ)": -9.5, "r²SCAN-D4": -9.2, "ωB97M(2)": -11.2, "CCSD(T)": -11.3}, "spread_across_methods_in_powers_of_ten": 2.1, "in_ωB97M-V": {"set_by": "the products' parting", "ΔH_kJ_per_mol": 361, "log10_of_the_prefactor_of_exp(−ΔH/RT)_per_s": 17.4}}}, "species": [{"species": "SnF(OH)3", "name": "fluorotrihydroxotin", "formula": "H3FO3Sn", "spin": "singlet", "starts_relaxed": {"by the learned potential": 32, "by DFT, until clearly higher": 4}, "in_PBE0-D3(BJ)": {"bonds_to_the_centre": [{"ligand": "F", "count": 1, "distances_Å": {"Sn–F": 1.911}, "bond_order": 0.58, "relaxed_force_constant_N_per_m": 344, "ligand's_intrinsic_charge_e": -0.6}, {"ligand": "OH", "count": 3, "distances_Å": {"Sn–O": 1.931}, "bond_order": 0.79, "relaxed_force_constant_N_per_m": 368, "ligand's_intrinsic_charge_e": -0.45}], "angles_degrees": {"F–Sn–O": [105, 109, 110], "O–Sn–O": [107, 113]}, "centre's_charge_e": {"intrinsic": 1.97, "Bader": 2.53}, "dipole_moment_D": 1.23, "highest_filled_level_eV": -9.54, "orbital_gap_eV": 7.35, "zero_point_energy_kJ_per_mol": 108.7, "entropy_at_298_K_J_per_mol_K": 388, "strongest_harmonic_infrared_bands_[cm⁻¹,km/mol]": [[185, 98], [662, 110], [672, 110], [885, 136], [3892, 195]], "atoms_Å": "Sn 0.000 0.000 0.000; F 0.357 -1.501 -1.129; O 1.557 0.377 1.078; H 2.056 1.130 0.752; O -0.344 1.577 -1.071; H -1.167 1.544 -1.563; O -1.525 -0.543 1.062; H -1.689 -1.487 1.002"}}, {"species": "SnF(OH)2", "name": "fluorodihydroxotin", "formula": "H2FO2Sn", "spin": "doublet", "⟨S²⟩_in_ωB97M-V": 0.756, "starts_relaxed": {"by the learned potential": 32, "by DFT, until clearly higher": 4}, "in_PBE0-D3(BJ)": {"bonds_to_the_centre": [{"ligand": "F", "count": 1, "distances_Å": {"Sn–F": 1.936}, "bond_order": 0.6, "relaxed_force_constant_N_per_m": 329, "ligand's_intrinsic_charge_e": -0.6}, {"ligand": "OH", "count": 2, "distances_Å": {"Sn–O": 1.962}, "bond_order": 0.84, "relaxed_force_constant_N_per_m": 283, "ligand's_intrinsic_charge_e": -0.43}], "angles_degrees": {"F–Sn–O": [107], "O–Sn–O": [103]}, "centre's_charge_e": {"intrinsic": 1.47, "Bader": 1.88}, "centre's_intrinsic_spin_population": 0.59, "dipole_moment_D": 2.39, "highest_filled_level_eV": -7.43, "orbital_gap_eV": 3.02, "zero_point_energy_kJ_per_mol": 71.7, "entropy_at_298_K_J_per_mol_K": 350, "strongest_harmonic_infrared_bands_[cm⁻¹,km/mol]": [[220, 150], [584, 75], [609, 110], [856, 103], [3881, 202]], "atoms_Å": "Sn 0.000 0.000 0.000; F 1.244 1.476 -0.149; O 0.250 -0.776 1.784; H 0.247 -0.117 2.484; O 0.661 -1.409 -1.193; H 0.902 -1.078 -2.063"}}, {"species": "OH", "name": "hydroxyl radical", "formula": "HO", "smiles": "[OH]", "spin": "doublet", "⟨S²⟩_in_ωB97M-V": 0.753}], "run_times": ["search over shapes, conformers and spins, with the learned potential OrbMol-v2, 3 runs (2 to 8 atoms): 14 to 54 s each on 4 vCPUs (AMD EPYC, Intel Xeon).", "PBE0-D3(BJ) relaxations and vibrations, in the DFT code, 3 runs (2 to 8 atoms): 5 to 380 s each on 4 vCPUs (AMD EPYC).", "single points in four functionals, with PBE0's charges and bond orders, in the DFT code, 3 runs (2 to 8 atoms): 8 to 73 s each on 4 vCPUs (AMD EPYC).", "PBE0 single points without and with spin–orbit coupling, in the DFT code, 3 runs (2 to 8 atoms): 4 to 26 s each on 4 vCPUs (AMD EPYC).", "CCSD(T) in a triple-zeta basis, and MP2 in a quadruple-zeta one, in the DFT code, 2 runs (6 to 8 atoms): 35 to 62 s each on 8 vCPUs (AMD EPYC).", "CCSD(T) in a triple-zeta basis, and MP2 in a quadruple-zeta one, in the DFT code (2 atoms): 3 s on 4 vCPUs (AMD EPYC).", "PBE0-D3(BJ) single points of the two unrelaxed fragments, in the DFT code (6 atoms): 7 s on 4 vCPUs (AMD EPYC)."]}